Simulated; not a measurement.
{"formula": "Zr4CAs2N", "space_group": "P-3m1", "property": "orbital make-up of the electronic states", "method": {"name": "r²SCAN, with Löwdin's projections of the states", "program": "our DFT code", "known_error": "In our tests on 61 crystals, our DFT code and VASP agreed within 0.05 eV on a centre and 1 point on a share nine times in ten, but another choice of orbitals often changes a share by 10 to 60% of itself, and typically moves a centre by 0.1 eV, or by 0.3 for an early metal's d and 0.7 for a metal's p."}, "notes": ["Our DFT code projects the states on free atoms' orbitals, made orthogonal by Löwdin's method, and our own script averages over energy, so counts and shares are approximate.", "A shell's centre is the mean energy of the middle 80% of its filled states, over all its element's atoms, and its marks are the means around their 10% and 90% points. Its count includes its share of the bonds, so a formally empty shell has one too.", "What a shell has below the lowest energy that is counted, as in the 2s bands of N, O and F, is left out, so its count can be short.", "Energies are from the Fermi level, and states are counted down to −12 eV, or −17 for As 4s. A shell may have gaps between its marks, so its centre is a mean and needn't be a level. Weight in a distant band can pull a mark far out, and the centre too.", "Densities of states are of both spins, and are converged to about 5%, except beside narrow peaks and in dips. Those at the Fermi level are averaged over about 0.1 eV, so beside a steep edge they take in its tail.", "The rest of the states lies in shells that aren't named, such as most elements' outer s, or in no orbital, as between the atoms. Most metals' empty p shells aren't projected on, so their neighbours' counts and shares take in part of that weight."], "structure": {"cell": {"a": 3.471, "c": 12.402}, "sites": [["Zr", "2d", "1/3", "2/3", 0.101], ["Zr", "2d", "1/3", "2/3", 0.4029], ["C", "1a", 0, 0, 0], ["As", "2d", "1/3", "2/3", 0.7463], ["N", "1b", 0, 0, 0.5]], "relaxed_in": "r²SCAN", "starting_structure": "a calculated one from the Open Quantum Materials Database"}, "values": {"filled_shells": {"Zr 4d": {"electrons_per_atom": 2.8, "centre_eV": -2.9, "lower_mark_eV": -7.5, "upper_mark_eV": -0.4}, "C 2p": {"electrons_per_atom": 3.3, "centre_eV": -2.98, "lower_mark_eV": -4.4, "upper_mark_eV": -2.1}, "As 4s": {"electrons_per_atom": 1.5, "centre_eV": -11.03, "lower_mark_eV": -11.9, "upper_mark_eV": -9.0}, "As 4p": {"electrons_per_atom": 3.8, "centre_eV": -2.97, "lower_mark_eV": -4.9, "upper_mark_eV": -0.8}, "N 2p": {"electrons_per_atom": 4.1, "centre_eV": -4.85, "lower_mark_eV": -5.8, "upper_mark_eV": -3.4}}, "states_at_the_fermi_level_per_eV_per_atom": 0.37, "mean_states_per_eV_per_atom_in_ranges_from_the_fermi_level": {"−1.5 to 0 eV": 0.41, "−0.3 to 0 eV": 0.43, "0 to 0.3 eV": 0.29, "0 to 1.5 eV": 0.28}, "shares_at_the_fermi_level_percent": {"Zr 4d": 81, "As 4p": 11, "C 2p": 3, "N 2p": 2, "As 4s": 1, "the rest": 4}, "states_at_the_fermi_level_per_eV_per_atom_of_its_element": {"Zr 4d": 0.59, "C 2p": 0.092, "As 4s": 0.009, "As 4p": 0.16, "N 2p": 0.047}}, "ground_state": {"method": "r²SCAN", "program": "our DFT code", "energy_above_hull_meV_per_atom": 92, "magnetic_order": "none"}, "notes_on_the_results": {"notes": ["Within 1.5 eV of the Fermi level the density of states, per eV and atom and averaged over about 0.1 eV, is highest (0.59) at −0.50 eV. It stays above half of that from −1.18 to +0.13 eV. Within 1.5 eV of the Fermi level it is lowest (0.13) at +0.60 eV."]}, "run_times": {"this_property": ["Our DFT code, r²SCAN single point with density of states (8 atoms, 432 k-points, 2,904-point k-mesh for the density of states): 13 s on 16 vCPUs (Intel Xeon)."]}}